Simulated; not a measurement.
{"formula": "FeNb3(PO4)6", "space_group": "R3", "property": "magnetic ordering temperature, exchange couplings and magnons", "method": {"name": "r²SCAN+U (U = 2.5 eV on Fe) fit to collinear orders' energies, with a classical Monte Carlo", "program": "The DFT code and UppASD 6.0.2", "known_error": "On oxides and fluorides with a U it was mostly too low, and came within a quarter of the measured ordering temperature for 7 of 9 in our first test but only 1 of 11 in a second, where it gave 0.1 to 2 times the measured one, and it was far too high for a ferromagnetic iodide."}, "notes": ["These values belong to the calculated collinear order, which may well not be the real one, and another order would have others.", "The couplings are from the energies of collinear orders, with the relaxed crystal held. 6 runs were made, in cells of up to 68 atoms. The k-meshes have 12 to 16 points.", "The Curie–Weiss temperature is much rougher than an ordering temperature, and can have the wrong sign where couplings compete.", "With the same couplings, quantum spins S would have mean-field and Curie–Weiss temperatures (S + 1)/S times as large as these classical ones.", "With a U the couplings and magnons may still be too strong. Classical spins order too low, which can hide that in the temperature.", "The remaining notes are on the crystal's structure and ground state.", "In our tests on oxides, the gap in r²SCAN with a U missed measured ones by 0.5 eV on average, and was about as often too wide as too narrow.", "r²SCAN+U can choose the wrong magnetic order, or give one to a crystal that really has none."], "caution": "Some of these results are doubtful; see the notes after them.", "structure": {"cell": {"a": 8.647, "c": 22.244}, "sites": [["Fe", "3a", 0, 0, 0.0007], ["Nb", "3a", 0, 0, 0.2182], ["Nb", "3a", 0, 0, 0.5], ["Nb", "3a", 0, 0, 0.7164], ["P", "9b", 0.003, 0.2796, 0.1066], ["P", "9b", 0.0045, 0.7178, 0.6092], ["O", "9b", 0.0122, 0.8233, 0.5524], ["O", "9b", 0.0465, 0.2087, 0.7639], ["O", "9b", 0.0523, 0.2092, 0.0532], ["O", "9b", 0.0179, 0.824, 0.2671], ["O", "9b", 0.1519, 0.474, 0.1183], ["O", "9b", 0.1615, 0.4722, 0.8311], ["O", "9b", 0.1743, 0.7093, 0.3298], ["O", "9b", 0.1753, 0.7171, 0.6167]], "relaxed_in": "r²SCAN+U (U = 2.5 eV on Fe)", "starting_structure": "a calculated one from the Materials Project"}, "values": {"curie_temperature_K": null}, "ground_state": {"method": "r²SCAN+U", "program": "dft", "energy_above_hull_meV_per_atom": 0, "magnetic_order": "ferromagnetic", "kind_of_order_is_decided_in_this_method": false}, "notes_on_the_results": {"notes": ["The fit is too poor for any of the figures below to be given as a value. Such a misfit comes from couplings of more than two spins, from orbitals that are filled differently in different orders, or from longer couplings than could be fitted.", "They are fitted to E = −Σ J e·e over pairs of unit vectors, so a positive J favours parallel spins. There are 2 couplings, out to 8.9 Å, which take in those of longer bonds. Of the couplings, 1 is too small to tell from none, and taken as none. The fit misses the energies by 0.06 meV per spin, where those energies span 0.26 meV per spin. The spins are Fe 5.0 μB, by the orders' net moments.", "The chief couplings in meV, each with the first atom's number of such neighbours: Fe–Fe −0.03 (6 at 8.94 Å).", "All of one atom's couplings add up to: Fe −0.20 meV.", "Cooled in UppASD, the model ends in another collinear order, 0.20 meV per spin below this order. In that state the Fe–Fe pairs at 8.94 Å that are parallel in this order have a mean cosine of −1.00.", "In a classical Monte Carlo (UppASD) the cooled state orders at 0.57 K, against 0.79 K in mean field. That state isn't the collinear order that was calculated. The order's stiffness depends on distant couplings, which stand in for all longer ones, so the Monte Carlo's figure is rough. The Curie–Weiss temperature is −0.79 K.", "The remaining notes are on the crystal's structure and ground state.", "The magnetic order is undecided, since the lowest states are too close to rank with confidence. The spins lie 8.6 Å or more apart and hardly couple, so they would be paramagnetic at all but the lowest temperatures."]}, "run_times": {"this_property": ["r²SCAN+U single point, 6 runs (68 atoms, spin-polarised): from 19 s (16 k-points) to 2.2 min (12 k-points) on 16 vCPUs, summing to 5.0 min.", "UppASD, classical Heisenberg Monte Carlo temperature scan with the model's ground state (1 spin and 3 couplings per cell, supercells of some thousands of spins): 24 s on 16 vCPUs (AMD EPYC).", "Together these used 86 vCPU-minutes."]}}